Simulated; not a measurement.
{"property": "adsorption energy", "adsorbate": "B2H6", "adsorbate_name": "diborane", "adsorbate_formula": "H6B2", "surface": "bare RuAl(110)", "series": ["Adsorption of B2H6 on bare silicides and aluminides, changing the compound"], "definition": "The energy of the slab with one adsorbate, less those of the relaxed clean slab and the free adsorbate, so that a negative one means binding. It has no zero-point, thermal or spin–orbit term.", "method": "Plane-wave PAW DFT, with a dipole correction and Gaussian smearing of 0.2 eV, extrapolated to none. r²SCAN+rVV10 relaxed the slabs at a cutoff of 570 eV with a shifted 2×2 mesh, and their energies are single points with a Γ-centred 3×3 mesh. rev-vdW-DF2, vdW-DF2 and RPBE each relaxed the lowest structure and its references again, with no search of its own (so a looser form may be lower in it) and with the slab scaled to its own lattice, at 510 eV (570 for vdW-DF2). The free adsorbate is in a box, at Γ with 0.01 eV of smearing. The DFT code's cutoffs are the middle of a smooth edge, and its single points have its search for lower electronic states. The slab's runs have no spin, though r²SCAN+rVV10 would lower the clean one's free energy at this smearing by 0.04 eV by making it magnetic, which is probably an artefact.", "slab": "The slab was cut from the bulk crystal, with 4 atomic layers. The lowest 2 are held at the bulk's places. Its cell has 32 Ru and 32 Al, and one adsorbate on one side, which is 1.00 per nm².", "search": "The learned potential PET-MAD with D3 and another learned potential proposed poses from 240 starts and 48 further moves. DFT took a few steps in 19 trials, and went on to relax 5. The search was for the whole molecule, and didn't look for its reactions, whose products may lie much lower. Starts were put in contact, so a barrier may lie between the gas and a structure here.", "known_errors": "Against 16 measured energies of NH₃ and small organic molecules on Cu, Ag, Au and Pt, r²SCAN+rVV10 failed our check. It missed them by 0.22 eV on average (31% of their mean), always binding too strongly, and changes between like cases by 0.22 eV (42%). The other methods' errors in the energies were 11% in rev-vdW-DF2, 34% in vdW-DF2 and 55% in RPBE (4 cases). None of those adsorbates had B. Against the RPA on its own structures, on Cu, Ru, Mo and TiN, r²SCAN+rVV10 bound molecules more strongly by 0.42 eV on average (44%, in 38 cases), and atoms and radicals by 0.45 eV (12%, in 17). rev-vdW-DF2 did so by 21% and 13%. In 70 random cases, two searches that were at least as thorough as this one differed by over 0.05 eV in five (by up to 1.2 eV, or about 50%), and in a sixth only one of them found a minimum with the molecule whole. So a lower structure is missed in a few per cent or more. In 25 cases, 1.3 to 2 times the area moved the energy by 0.02 eV on average (1%), and 0.19 at most. On ten metallic faces two more held layers moved CO's and O's energies by 0.06 eV on average (2%), and by 0.13 at most.", "adsorption_energy_eV": {"r²SCAN+rVV10": -0.69, "rev-vdW-DF2": -0.58, "vdW-DF2": -0.38, "RPBE": -0.1}, "agreement": "The 4 functionals agree on the sign. They span 0.59 eV, or 86% of r²SCAN+rVV10's value.", "lower_product_from_another_start": {"about": "So in r²SCAN+rVV10 the whole adsorbate is at best metastable. The barrier to this wasn't calculated and may be high, and other products may lie lower.", "binding": "It is split into B2H4 (bonded to the surface's Ru) and 2 × H (bonded to the surface's Ru). Within the adsorbate 3 B–H bonds opened.", "energy_from_the_same_zero_eV": {"r²SCAN+rVV10": -3.38, "rev-vdW-DF2": -2.91, "vdW-DF2": -1.25, "RPBE": -2.16}}, "in_r²SCAN+rVV10": {"geometry": {"about": "A bond here is a distance within 0.4 Å of the sum of two covalent radii, or 0.3 Å with H.", "binding": "1 of its B is bonded to 1 Ru of the surface; 2 of its H are each bonded to 1 Ru of the surface.", "bonds_to_the_surface": {"adsorbate B (which had bonds to 4 H) to surface Ru": {"ang": [2.15], "bond_index_ICOBI": [0.4]}, "adsorbate H (which had bonds to 1 B) to surface Ru": {"ang": [1.88, 1.89], "bond_index_ICOBI": [0.11, 0.11]}}, "height_of_its_lowest_B_over_the_outermost_Al_and_Ru_ang": 2.4, "its_most_changed_bonds_free_and_adsorbed_ang": {"B–H": [[1.188, 1.249], [1.188, 1.248], [1.313, 1.333], [1.313, 1.326]]}, "largest_move_in_the_slab_but_for_H_ang": {"Ru": 0.25}, "shortest_distance_to_its_periodic_images_ang": 8.62}, "parts_of_the_energy_eV": {"straining_the_slab": 0.26, "straining_the_adsorbate": 0.1, "joining_the_two_in_those_shapes": -1.05}, "rVV10's_term_within_the_whole_eV": -0.22, "bader_charges_e": {"net_on_the_adsorbate's_atoms": -0.08, "at_its_closest_bonds_before_and_after": {"adsorbate B (which had bonds to 4 H)": [1.89, 1.67], "adsorbate H (which had bonds to 1 B)": [-0.61, -0.55], "surface Ru": [-1.84, -1.35]}}, "dipole_of_the_free_adsorbate_debye": 0.0, "work_function_clean_and_covered_eV": [4.82, 4.52], "d_band_centre_of_the_clean_site_from_the_fermi_level_eV": {"Ru": -0.92}, "structure": {"about": "In Å, from the slab's nearest atom, with z along the outward normal.", "cell_ang": [[11.907, 0.0, 0.0], [-5.954, 8.42, 0.0], [0.0, 0.0, 27.0]], "adsorbate": ["B -0.13 0.00 2.14", "H 0.01 -1.08 1.55", "H -1.21 0.01 2.91", "H 0.02 1.08 1.54", "B -0.32 0.01 3.87", "H -0.39 1.06 4.43", "H 0.76 0.01 3.14", "H -0.40 -1.03 4.44"], "nearest_atoms_of_the_slab": ["Ru 0.00 0.00 0.00", "Al 1.52 2.11 -0.30", "Al 1.52 -2.11 -0.30", "Al -1.52 2.12 -0.30", "Al -1.52 -2.12 -0.30", "Ru 0.00 4.22 -0.27", "Ru 0.01 -4.22 -0.27", "Ru -3.00 0.00 -0.25", "Ru 3.01 0.00 -0.25", "Ru 0.00 2.08 -2.33"]}}, "as_the_other_functionals_relaxed_it": {"rev-vdW-DF2": {"lattice_longer_by_percent": 0.5, "bond_from_its_B_to_Ru_ang": 2.23}, "vdW-DF2": {"lattice_longer_by_percent": 2.7, "binding": "1 of its H is bonded to 1 Ru of the surface.", "bond_from_its_H_to_Ru_ang": 1.96}, "RPBE": {"lattice_longer_by_percent": 1.5, "bond_from_its_B_to_Ru_ang": 2.25}}, "orbital_levels_from_the_vacuum_eV": {"about": "An empty level within 1.2 eV of the vacuum is left out.", "r²SCAN+rVV10": {"free_adsorbate": {"highest_filled": -8.14, "lowest_empty": -1.6}}}, "runs_below": "They are those on the slab with its adsorbate, and any that ran out of memory. The references' had like inputs, and are left out with their warnings. The first steps were stopped after six on purpose, which the DFT code can call a failure.", "run_times": ["relaxations with a learned potential, and not DFT (72 atoms): 35 s on one shared H100.", "search for poses with the learned potential PET-MAD-S 1.6.0 and D3 (72 atoms): 544 s on 16 vCPUs (AMD EPYC).", "r²SCAN+rVV10 first steps from several poses in the DFT code, 6 runs (72 atoms): 311 to 667 s each on 8 vCPUs (AMD EPYC).", "r²SCAN+rVV10 relaxation, 4 runs (72 atoms): 203 to 389 s each on 8 vCPUs (AMD EPYC).", "r²SCAN+rVV10 single point, 2 runs (72 atoms): 200 to 524 s each on 8 vCPUs (AMD EPYC).", "rev-vdW-DF2 relaxation, 2 runs (72 atoms): 117 to 118 s each on 8 vCPUs (AMD EPYC).", "rev-vdW-DF2 single point, 2 runs (72 atoms): 73 to 78 s each on 8 vCPUs (AMD EPYC).", "vdW-DF2 relaxation, 2 runs (72 atoms): 188 to 481 s each on 8 vCPUs (AMD EPYC).", "vdW-DF2 single point, 2 runs (72 atoms): 88 to 95 s each on 8 vCPUs (AMD EPYC).", "RPBE relaxation, 2 runs (72 atoms): 88 to 114 s each on 8 vCPUs (AMD EPYC).", "RPBE single point, 2 runs (72 atoms): 61 to 73 s each on 8 vCPUs (AMD EPYC)."]}